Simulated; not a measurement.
{"formula": "EuRuGa", "space_group": "P4/nmm", "property": "optical response and colour of a metal", "method": {"name": "r²SCAN", "program": "dft", "known_error": "In our tests on 21 metals, its reflectance near 633 nm missed the measured one by 4 percentage points in the median, but by 19 to 28 in copper, TiN and AuAl₂, and in an earlier test by 38 in VN."}, "notes": ["The spectrum is that of independent particles, without local fields or spin–orbit coupling. The free electrons' damping isn't calculated, but taken as 0.1 eV. The transitions between bands are smeared by 0.1 eV, and their lifetimes, which would smooth peaks and dips, are left out.", "A reflectance is a flat surface's at normal incidence, and the colour is that of its mirror reflection in daylight. They and ε are means over polarisations. The film is free-standing and has that mean ε, and the sunlight is AM1.5G. The sphere is far smaller than the wavelength, and a value for a range is a mean over photon energy.", "These are the figures of the magnetic order that is given, and can change much with that order. The plasma energy and colour can be far off if the moments are false. r²SCAN misplaces the f levels of Eu, so the transitions from or to them are unreliable.", "The lowest plasmon is taken as the first energy at which ε₁ rises through zero with an ε₂ under 2, or under 5 if that zero is sharp. The strongest peak of energy loss can lie far higher. Over 8 eV ε₁ often grazes zero, so the plasmon can be many eV wide, and another zero could have counted. Its energy hasn't been tested against measurement.", "The remaining notes are on the crystal's structure and ground state.", "r²SCAN puts Eu's filled 4f levels too high, which narrows the gap of a compound of divalent Eu or closes it, and its volume can be 5% too small.", "r²SCAN can choose the wrong magnetic order in a metal."], "caution": "The crystal's structure or ground state is in some doubt; see the notes after the results.", "structure": {"origin_choice": 2, "cell": {"a": 4.506, "c": 6.523}, "sites": [["Eu", "2c", 0.25, 0.25, 0.3109], ["Ru", "2a", 0.75, 0.25, 0], ["Ga", "2c", 0.25, 0.25, 0.8323]], "relaxed_in": "r²SCAN", "starting_structure": "a guess, made by putting other elements into another crystal's structure, and relaxing or resizing it with learned potentials"}, "values": {"unscreened_plasma_energy_of_free_electrons_eV": 3.02, "least_unscreened_plasma_energy_over_polarisations_eV": 2.56, "polarisation_of_plasmon_and_onset": "across c", "lowest_plasmon_eV": 12.55, "interband_onset_eV": null, "reflectance_percent": {"450 nm": 46, "550 nm": 46, "633 nm": 47, "650 nm": 47}, "permittivity_at_633_nm": {"ε1": 5.1, "ε2": 17}, "interband_ε2": {"0.5 eV": 28, "0.75 eV": 22, "1 eV": 15, "1.25 eV": 16, "1.5 eV": 16, "2 eV": 16, "3 eV": 12, "5 eV": 6.1}, "colour_CIELAB": {"L*": 74, "a*": 0, "b*": 0, "C*": 0}, "sunlight_absorbed_by_an_opaque_piece_percent": 52, "daylight_through_a_10_nm_film_percent": 28, "width_of_hyperbolic_range_eV": 0.0, "absorption_of_a_small_sphere_in_water_um2_per_um3": {"400 to 700 nm": 15, "700 to 1350 nm": 6.3}, "mean_interband_ε2_from_800_to_2500_nm": 19}, "ground_state": {"method": "r²SCAN", "program": "dft", "energy_above_hull_meV_per_atom": 0, "magnetic_order": "ferromagnetic", "kind_of_order_is_decided_in_this_method": false}, "notes_on_the_results": {"notes": ["The free electrons' plasma energy is 3.02 eV (3.2 across c and 2.6 along c). The plasmon is given for light polarised across c, where the crystal conducts best. That polarisation's ε₁ first rises through zero at 0.90 eV, but with an ε₂ of 17 that is too damped to count as a plasmon. The lowest zero that is sharp, or has little loss, is the plasmon at 12.55 eV.", "Up to 8 eV, the mean ε₂ of the transitions between bands has a local peak of 5.7 at 6.5 eV. For light polarised across c, the ε₂ of the transitions between bands is already over 1 at 0.3 eV, the lowest energy that is looked at, so no onset is given. A clear window, in which it stays under 1 just above the plasmon, is looked for only where the plasmon lies under 5 eV.", "At 633 nm, depending on the polarisation, it reflects 49% across c and 41% along c, a contrast of 8 points.", "The absorption of a small sphere of it in water has no strong, clear peak between 0.5 and 5 eV, but rises to 69 μm² per μm³ by 5 eV. The sphere's plasmon needs ε₁ near −3.5 and a small ε₂.", "From 2.60 eV to 4.85 eV, ε₁ is negative for one polarisation and positive for another, and that is the widest of several such stretches. But to count as hyperbolic it has to be larger in size than ε₂ in both, and no such range is 0.05 eV wide. Within that stretch it comes nearest at 3.40 eV, where ε is −2.3 + 11i across c and 2.4 + 11i along c.", "The remaining notes are on the crystal's structure and ground state.", "The magnetic order is undecided, since the lowest states are too close to rank with confidence."]}, "run_times": {"this_property": ["r²SCAN single point with independent-particle optics (6 atoms, 648 k-points, 324-point k-mesh for the optics, 126 bands, k·p interpolation between the k-points, spin-polarised): 3.2 min on 4 vCPUs (Intel Xeon)."]}}